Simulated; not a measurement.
{"material": "an amorphous solid of 65.0% SiO₂, 5.0% B₂O₃, 17.6% K₂O, 7.5% CaO, 4.9% MgO by moles", "nominal_atomic_percent": {"B": 3.36, "Ca": 2.52, "K": 11.83, "Mg": 1.65, "O": 58.8, "Si": 21.84}, "how_its_cells_were_made": "The learned potential PET-MAD-S 1.6 cooled 6 melts of about 101 atoms (starting temperature 3700 to 4400 K) at 100 to 120 K/ps, with its pressure corrected to DFT's, to 45% of their starting temperature, and then to 300 K in a few ps. VASP, in r²SCAN+rVV10 without spin, then relaxed each glass's atoms and volume at 0 K. Springs kept the hot anions from pairing. So fast a quench leaves more disorder than a real glass has, and the composition may really crystallise or unmix.", "caution": "Some of these results are doubtful; see the notes after them.", "cell": "Number 4 of 6. One cell's values scatter about the glass's.", "atoms_in_the_cell": {"B": 4, "Ca": 2, "K": 12, "Mg": 2, "O": 60, "Si": 22}, "structure": {"method": "A learned potential's quench, last relaxed in r²SCAN+rVV10 by our DFT code.", "cubic_cell_side_angstrom": 11.568, "positions_angstrom": {"B": [[11.26, 8.61, 5.18], [7.72, 8.69, 8.3], [8.4, 6.19, 3.9], [2.2, 6.3, 8.32]], "Ca": [[11.24, 4.12, 7.56], [5.71, 5.07, 1.25]], "K": [[3.55, 3.53, 9.08], [8.54, 2.85, 10.11], [8.43, 10.0, 4.08], [4.97, 7.0, 10.55], [11.01, 4.69, 1.62], [2.2, 3.02, 4.19], [0.71, 1.46, 10.62], [2.25, 7.21, 2.86], [9.15, 6.76, 10.2], [5.28, 6.41, 4.67], [4.63, 8.98, 7.67], [7.19, 5.34, 7.59]], "Mg": [[9.89, 4.17, 4.57], [8.86, 10.91, 9.6]], "O": [[6.37, 2.59, 7.48], [0.71, 11.09, 8.46], [3.43, 0.7, 2.76], [6.88, 7.79, 8.56], [8.12, 3.0, 4.52], [3.93, 2.14, 6.61], [0.5, 6.55, 11.1], [7.71, 0.75, 0.63], [6.68, 8.99, 1.79], [2.87, 9.97, 9.66], [9.59, 0.92, 4.32], [3.5, 7.95, 5.52], [1.78, 6.43, 7.0], [0.56, 8.74, 9.62], [10.03, 1.63, 1.71], [2.79, 2.32, 0.81], [11.26, 8.85, 0.54], [2.1, 10.37, 4.04], [7.52, 7.12, 3.35], [4.65, 7.31, 1.89], [2.88, 0.03, 7.36], [9.23, 5.43, 3.21], [1.45, 5.22, 8.93], [4.26, 11.41, 5.08], [9.79, 2.78, 6.36], [10.13, 8.02, 5.65], [7.67, 0.71, 8.88], [10.74, 4.48, 9.93], [0.31, 0.47, 3.25], [9.13, 8.13, 1.65], [0.82, 0.38, 5.84], [11.13, 3.01, 3.62], [4.41, 9.82, 2.87], [5.62, 2.58, 4.93], [6.27, 4.49, 3.27], [4.59, 9.43, 0.22], [2.16, 8.63, 0.19], [9.9, 0.56, 10.82], [9.6, 6.24, 7.71], [7.83, 0.83, 6.19], [8.49, 9.65, 8.04], [5.54, 0.11, 7.3], [1.09, 2.11, 7.89], [7.23, 6.59, 0.6], [11.14, 9.9, 4.7], [6.65, 3.18, 0.34], [2.3, 4.61, 2.16], [3.1, 6.99, 8.94], [8.4, 6.15, 5.33], [0.89, 7.97, 5.11], [2.77, 11.32, 0.35], [10.93, 5.39, 5.64], [1.84, 9.05, 7.3], [5.11, 0.99, 0.69], [9.6, 10.68, 1.51], [8.97, 9.38, 10.82], [3.92, 4.61, 11.52], [6.59, 1.85, 2.68], [1.34, 4.06, 11.3], [4.91, 4.64, 6.66]], "Si": [[0.7, 11.06, 4.48], [3.57, 0.97, 1.15], [6.52, 1.78, 1.04], [2.11, 7.83, 6.2], [5.06, 8.83, 1.72], [10.66, 1.56, 3.22], [9.69, 9.29, 0.66], [4.16, 0.53, 6.54], [2.68, 4.02, 0.75], [0.73, 8.16, 11.12], [5.22, 3.14, 6.39], [9.31, 0.52, 0.73], [0.59, 5.09, 10.31], [3.58, 10.93, 3.69], [9.84, 6.46, 6.17], [6.65, 3.05, 3.76], [6.91, 1.02, 7.54], [1.32, 0.64, 7.38], [8.86, 1.85, 5.47], [7.6, 7.6, 1.76], [3.12, 9.86, 11.28], [1.52, 9.69, 8.73]]}}, "density": {"method": "The volume that VASP's r²SCAN+rVV10 gave after the learned potential's quench.", "known_error": "It was 4% from the measured density (root mean square) in 45 oxide glasses and dense films.", "g_per_cm3": 2.38}, "thermal_conductivity": {"method": "Calculated by the harmonic theory of Allen and Feldman, in r²SCAN+rVV10 without spin, by our plane-wave PAW DFT code. That relaxed the cell's atoms again at its volume, to 0.003 eV/Å, and found its force constants by perturbation theory, at 500 eV and Γ. They were interpolated to 4×4×4 wavevectors, with the long-ranged forces of the Born charges. A mode's diffusivity sums its couplings to the others by the heat flux, and we gave that sum's delta function a Gaussian's standard deviation of 1.3 meV, which is four spacings of the lower half of the modes. The modes have Bose–Einstein statistics, and the structure is frozen at every temperature. Anharmonicity, the long free paths of sound waves, any electrons' heat and a film's interfaces are left out.", "known_error": "It usually reads low, and it failed its check on films. For about 55 bulk oxide glasses at room temperature, it gave a median 0.8 of the measured value, and 0.65 to 1.1 for eight in ten. About a quarter of those were measured as diffusivities, which we multiplied by our own heat capacities. For 19 oxide and nitride films the median was 0.8 too, but that range was 0.5 to 1.6, and it predicted the changes between one laboratory's films no better than assuming none. In–Zn and In–Ga–Zn oxides read 0.45 to 0.75, and no oxide of Hf or Zr could be checked. Other temperatures are nearly unchecked, and the cold values can be much lower still, as Si₃N₄'s was at 100 K.", "at_300_k_w_per_m_k": 0.64, "along_x_y_and_z_at_300_k_w_per_m_k": [0.641, 0.657, 0.622], "by_temperature_w_per_m_k": {"100 K": 0.364, "150 K": 0.475, "200 K": 0.549, "250 K": 0.601, "300 K": 0.64, "400 K": 0.694, "500 K": 0.728, "600 K": 0.75}}, "dielectric_response": {"method": "Perturbation theory in r²SCAN+rVV10 by our DFT code, on a shifted 2×2×2 mesh, with the ions' part from the harmonic modes at Γ. One soft mode can dominate that part in a cell.", "known_error": "These weren't themselves checked against measurements. In 356 oxide cells both constants were a median 2% above those of a method in VASP, whose static constant erred by about 25% against measured oxides. That one was 1.6 to 1.8 times too high for five of nine films with much La or Zr, and only 0.4 to 0.6 of the four highest measured constants, those of Nb₂O₅, SrTa₂O₆, LaLuO₃ and a bismuth borate.", "electronic_dielectric_constant": 2.27, "static_dielectric_constant": 6.71, "mean_born_charges_e": {"B": 1.89, "Ca": 2.27, "K": 1.18, "Mg": 1.91, "O": -1.62, "Si": 3.05}}, "notes_on_the_results": {"caution": ["In this cell, as last relaxed in r²SCAN+rVV10 by our DFT code, boron has only two neighbours within 2 Å at 1 of 4 sites. The learned potential's fast quench often leaves such atoms, which a real glass needn't have. In r²SCAN+rVV10, cells with them typically have a harmonic mode at 1,800 to 2,100 cm⁻¹, which cells without them lack."]}, "run_times": ["r²SCAN+rVV10 relaxation, perturbation theory with a field and Allen–Feldman sums in our DFT code (102 atoms): 536 s on 16 vCPUs (AMD EPYC)."]}